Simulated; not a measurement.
{"formula": "CsSO3F", "space_group": "P2_1/c", "property": "phonon spectrum", "method": {"name": "harmonic phonons by finite displacements in r²SCAN", "program": "The DFT code for the forces and phonopy 4.13 for the interpolation, with our own scripts for the force constants and sums", "known_error": "In our tests of r²SCAN on insulators without moments, the highest optical frequency at Γ, without any longitudinal shift, was typically 1.3% from the measured one (91 crystals) and the entropy at 298 K 1.2% (62), with nine in ten within about 6 and 4%, but one soft polar mode was 30% too low."}, "notes": ["The force constants are from frozen waves at 8 distinct wavevectors, on a superlattice that is at least 15 Å across.", "The LO–TO splitting is from Born charges and ε∞ found by perturbation theory with r²SCAN.", "The optical frequencies at Γ are without the shift of the longitudinal modes.", "The sums over the modes are given whether or not the crystal survives to each temperature, and leave out anharmonicity and thermal expansion.", "An instability between the calculated wavevectors could be missed, as could a weak one to a uniform strain.", "The Debye temperature is that of a Debye spectrum with the same mean frequency, and can lie far from the usual one, which rests on the sound waves.", "The dispersion's lines are in the reciprocal axes of the conventional cell, and run from Γ up to the wave that doubles the primitive cell. A point with * is interpolated, which is least sure for the lowest branches, and can make a real mode imaginary. At ζ = 0 the longitudinal modes have their shift for that direction.", "Wavevectors q are in the reciprocal axes of the conventional cell.", "The remaining notes are on the crystal's structure and ground state.", "The gap in r²SCAN is typically 20 to 30% too narrow, by our tests."], "caution": "The crystal's structure or ground state is in some doubt; see the notes after the results.", "values": {"has_imaginary_modes": false, "highest_frequency_cm-1": 1334, "optical_frequencies_at_gamma_cm-1": [26, 33, 38, 43, 44, 49, 49, 49, 51, 56, 58, 59, 61, 64, 66, 68, 72, 76, 76, 78, 84, 86, 87, 88, 89, 90, 92, 93, 95, 107, 110, 111, 116, 387, 388, 389, 393, 397, 401, 402, 405, 541, 541, 543, 544, 561, 563, 567, 568, 574, 575, 575, 575, 687, 695, 699, 709, 1072, 1072, 1073, 1074, 1275, 1278, 1281, 1288, 1290, 1292, 1303, 1304], "highest_longitudinal_frequency_at_gamma_cm-1": 1334, "frequencies_at_zone_boundary_cm-1": {"q = (0, 0, 1/2)": [24, 24, 30, 30, 44, 44, 46, 46, 50, 50, 52, 52, 58, 58, 63, 63, 66, 66, 71, 71, 73, 73, 81, 81, 86, 86, 88, 88, 93, 93, 98, 98, 109, 109, 112, 112, 388, 388, 391, 391, 399, 399, 403, 403, 542, 542, 544, 544, 564, 564, 567, 567, 574, 574, 576, 576, 691, 691, 716, 716, 1072, 1072, 1075, 1075, 1278, 1278, 1288, 1288, 1295, 1295, 1311, 1311], "q = (1/2, 0, 0)": [25, 28, 36, 36, 40, 40, 46, 49, 51, 55, 57, 58, 59, 59, 60, 62, 65, 66, 69, 69, 74, 76, 81, 84, 84, 85, 86, 90, 92, 92, 96, 100, 105, 109, 115, 115, 388, 389, 389, 390, 399, 400, 400, 401, 541, 542, 544, 544, 562, 564, 567, 570, 573, 575, 576, 579, 693, 697, 702, 731, 1072, 1072, 1073, 1078, 1276, 1281, 1283, 1289, 1297, 1300, 1301, 1319], "q = (0, 1/2, 0)": [28, 28, 30, 30, 40, 40, 46, 46, 54, 54, 56, 56, 59, 59, 64, 64, 67, 67, 69, 69, 74, 74, 78, 78, 88, 88, 89, 89, 92, 92, 98, 98, 108, 108, 116, 116, 388, 388, 390, 390, 399, 399, 402, 402, 541, 541, 544, 544, 562, 562, 568, 568, 576, 576, 576, 576, 698, 698, 710, 710, 1073, 1073, 1075, 1075, 1279, 1279, 1285, 1285, 1292, 1292, 1321, 1321], "q = (1/2, 0, 1/2)": [34, 34, 37, 37, 43, 43, 45, 45, 52, 52, 59, 59, 61, 61, 62, 62, 71, 71, 72, 72, 77, 77, 78, 78, 84, 84, 88, 88, 89, 89, 96, 96, 107, 107, 116, 116, 388, 388, 390, 390, 399, 399, 401, 401, 541, 541, 544, 544, 564, 564, 568, 568, 576, 576, 576, 576, 691, 691, 707, 707, 1072, 1072, 1074, 1074, 1278, 1278, 1286, 1286, 1300, 1300, 1321, 1321], "q = (1/2, 1/2, 0)": [36, 36, 39, 39, 44, 44, 45, 45, 49, 49, 54, 54, 62, 62, 63, 63, 64, 64, 72, 72, 79, 79, 83, 83, 86, 86, 90, 90, 93, 93, 95, 95, 107, 107, 115, 115, 388, 388, 389, 389, 398, 398, 399, 399, 542, 542, 544, 544, 563, 563, 568, 568, 575, 575, 579, 579, 689, 689, 721, 721, 1072, 1072, 1076, 1076, 1279, 1279, 1285, 1285, 1292, 1292, 1322, 1322], "q = (1/2, 1/2, 1/2)": [36, 36, 38, 38, 44, 44, 48, 48, 50, 50, 55, 55, 61, 61, 65, 65, 70, 70, 73, 73, 77, 77, 81, 81, 86, 86, 87, 87, 92, 92, 96, 96, 107, 107, 115, 115, 388, 388, 389, 389, 397, 397, 400, 400, 541, 541, 544, 544, 565, 565, 566, 566, 576, 576, 577, 577, 698, 698, 704, 704, 1073, 1073, 1073, 1073, 1278, 1278, 1283, 1283, 1293, 1293, 1331, 1331], "q = (0, 1/2, 1/2)": [38, 38, 40, 40, 45, 45, 46, 46, 55, 55, 58, 58, 59, 59, 62, 62, 69, 69, 71, 71, 76, 76, 78, 78, 83, 83, 85, 85, 93, 93, 93, 93, 109, 109, 112, 112, 388, 388, 389, 389, 399, 399, 400, 400, 542, 542, 544, 544, 564, 564, 567, 567, 574, 574, 579, 579, 689, 689, 719, 719, 1072, 1072, 1075, 1075, 1279, 1279, 1285, 1285, 1293, 1293, 1318, 1318]}, "dispersion_cm-1": {"(ζ, 0, 0)": {"ζ = 0": [0, 0, 0, 26, 33, 38, 43, 44, 49, 49, 50, 51, 57, 58, 59, 61, 64, 66, 68, 72, 76, 77, 84, 86, 87, 87, 88, 90, 92, 93, 95, 98, 107, 110, 111, 128, 387, 388, 389, 393, 397, 401, 402, 405, 541, 542, 543, 544, 561, 563, 567, 568, 574, 575, 575, 580, 687, 699, 709, 728, 1072, 1072, 1074, 1078, 1275, 1278, 1286, 1288, 1290, 1292, 1304, 1324], "ζ = 1/4*": [17, 18, 31, 36, 38, 39, 41, 45, 48, 50, 51, 55, 58, 58, 59, 62, 63, 68, 69, 74, 75, 78, 82, 83, 85, 87, 89, 89, 91, 92, 95, 99, 104, 110, 111, 124, 388, 388, 389, 392, 398, 400, 401, 403, 542, 542, 544, 544, 562, 563, 567, 569, 573, 575, 575, 579, 690, 698, 706, 730, 1072, 1072, 1074, 1078, 1276, 1280, 1284, 1289, 1293, 1295, 1304, 1322], "ζ = 1/2": [25, 28, 36, 36, 40, 40, 46, 49, 51, 55, 57, 58, 59, 59, 60, 62, 65, 66, 69, 69, 74, 76, 81, 84, 84, 85, 86, 90, 92, 92, 96, 100, 105, 109, 115, 115, 388, 389, 389, 390, 399, 400, 400, 401, 541, 542, 544, 544, 562, 564, 567, 570, 573, 575, 576, 579, 693, 697, 702, 731, 1072, 1072, 1073, 1078, 1276, 1281, 1283, 1289, 1297, 1300, 1301, 1319]}, "(0, ζ, 0)": {"ζ = 0": [0, 0, 0, 26, 33, 38, 43, 44, 49, 49, 49, 51, 57, 58, 59, 61, 64, 68, 68, 72, 75, 76, 78, 84, 86, 88, 89, 90, 92, 93, 95, 105, 107, 111, 116, 123, 387, 388, 389, 393, 397, 401, 402, 405, 541, 541, 543, 544, 561, 563, 567, 570, 575, 575, 575, 577, 695, 699, 709, 710, 1072, 1073, 1074, 1075, 1275, 1278, 1281, 1288, 1290, 1303, 1304, 1328], "ζ = 1/4*": [14, 16, 31, 32, 38, 39, 43, 44, 45, 51, 51, 55, 57, 60, 63, 63, 66, 66, 68, 72, 75, 77, 78, 80, 86, 87, 90, 90, 92, 92, 95, 105, 107, 110, 116, 119, 387, 388, 389, 392, 398, 401, 401, 404, 541, 541, 543, 544, 562, 563, 567, 569, 575, 576, 576, 577, 696, 699, 709, 710, 1072, 1073, 1074, 1075, 1277, 1279, 1282, 1287, 1290, 1297, 1313, 1327], "ζ = 1/2": [28, 28, 30, 30, 40, 40, 46, 46, 54, 54, 56, 56, 59, 59, 64, 64, 67, 67, 69, 69, 74, 74, 78, 78, 88, 88, 89, 89, 92, 92, 98, 98, 108, 108, 116, 116, 388, 388, 390, 390, 399, 399, 402, 402, 541, 541, 544, 544, 562, 562, 568, 568, 576, 576, 576, 576, 698, 698, 710, 710, 1073, 1073, 1075, 1075, 1279, 1279, 1285, 1285, 1292, 1292, 1321, 1321]}, "(0, 0, ζ)": {"ζ = 0": [0, 0, 0, 26, 33, 38, 43, 44, 49, 49, 49, 51, 57, 58, 59, 62, 64, 66, 68, 72, 76, 76, 80, 84, 86, 87, 88, 90, 92, 93, 95, 107, 110, 111, 113, 118, 387, 388, 389, 393, 397, 401, 402, 405, 541, 542, 543, 544, 561, 567, 567, 568, 574, 575, 575, 576, 687, 699, 709, 721, 1072, 1072, 1074, 1077, 1275, 1278, 1288, 1290, 1291, 1292, 1304, 1321], "ζ = 1/4*": [15, 16, 28, 29, 32, 43, 45, 45, 47, 49, 51, 52, 56, 59, 60, 60, 65, 67, 68, 74, 75, 76, 81, 82, 84, 86, 88, 91, 91, 93, 94, 107, 109, 110, 110, 115, 387, 388, 390, 393, 398, 400, 402, 404, 541, 542, 543, 544, 562, 566, 567, 568, 574, 575, 575, 577, 688, 696, 711, 720, 1072, 1072, 1074, 1077, 1277, 1278, 1287, 1288, 1293, 1294, 1306, 1317], "ζ = 1/2": [24, 24, 30, 30, 44, 44, 46, 46, 50, 50, 52, 52, 58, 58, 63, 63, 66, 66, 71, 71, 73, 73, 81, 81, 86, 86, 88, 88, 93, 93, 98, 98, 109, 109, 112, 112, 388, 388, 391, 391, 399, 399, 403, 403, 542, 542, 544, 544, 564, 564, 567, 567, 574, 574, 576, 576, 691, 691, 716, 716, 1072, 1072, 1075, 1075, 1278, 1278, 1288, 1288, 1295, 1295, 1311, 1311]}}, "density_of_states": {"bin_width_cm-1": 100, "percent_of_modes": [44, 6, 0, 9, 2, 17, 3, 3, 0, 0, 6, 0, 8, 3]}, "mean_frequency_cm-1": 415, "mean_frequency_by_element_cm-1": {"Cs": 58, "S": 664, "O": 488, "F": 304}, "debye_temperature_of_the_mean_frequency_K": 796, "widest_gap_cm-1": 336, "branch_groups": [{"branches": 36, "range_cm-1": [0, 132], "kinetic_energy_percent": {"O": 40, "Cs": 33, "F": 16, "S": 11}}, {"branches": 8, "range_cm-1": [387, 405], "kinetic_energy_percent": {"O": 68, "F": 31}}, {"branches": 4, "range_cm-1": [541, 544], "kinetic_energy_percent": {"O": 48, "F": 46}}, {"branches": 8, "range_cm-1": [561, 580], "kinetic_energy_percent": {"O": 72, "S": 21}}, {"branches": 4, "range_cm-1": [687, 735], "kinetic_energy_percent": {"S": 53, "F": 33, "O": 14}}, {"branches": 4, "range_cm-1": [1071, 1080], "kinetic_energy_percent": {"O": 92}}, {"branches": 8, "range_cm-1": [1275, 1334], "kinetic_energy_percent": {"O": 54, "S": 46}}], "zero_point_energy_meV_per_atom": 77.2, "vibrational_free_energy_meV_per_atom": {"50 K": 76, "100 K": 70, "200 K": 51, "298 K": 24, "600 K": -93, "1000 K": -299}, "vibrational_entropy_J_per_K_mol_atoms": {"50 K": 6.7, "100 K": 13.9, "200 K": 23.1, "298 K": 29.7, "600 K": 43.6, "1000 K": 55.3}, "isochoric_heat_capacity_J_per_K_mol_atoms": {"50 K": 8.9, "100 K": 11.8, "200 K": 15.2, "298 K": 17.7, "600 K": 21.8, "1000 K": 23.6}, "isochoric_specific_heat_at_298_K_J_per_g_K": 0.459, "mean_on_site_force_constant_N_per_m": {"Cs": 31, "S": 1288, "O": 397, "F": 169}, "rms_displacement_along_one_axis_at_298_K_Å": {"Cs": 0.163, "S": 0.156, "O": 0.213, "F": 0.24}, "rms_displacement_along_one_axis_at_0_K_Å": {"Cs": 0.051, "S": 0.056, "O": 0.084, "F": 0.089}, "rms_displacement_by_axis_at_298_K_Å": {"Cs": {"a": 0.166, "b": 0.163, "c": 0.162}, "S": {"a": 0.153, "b": 0.152, "c": 0.162}, "O": {"a": 0.205, "b": 0.21, "c": 0.212}, "F": {"a": 0.247, "b": 0.223, "c": 0.28}}}, "structure": {"cell": {"a": 7.935, "b": 7.89, "c": 8.14, "beta": 118.2}, "sites": [["Cs", "4e", 0.2358, 0.1096, 0.2419], ["S", "4e", 0.2383, 0.5915, 0.2326], ["O", "4e", 0.0967, 0.7127, 0.1144], ["O", "4e", 0.1855, 0.0094, 0.8492], ["O", "4e", 0.336, 0.4997, 0.149], ["F", "4e", 0.4064, 0.7123, 0.3817]], "relaxed_in": "r²SCAN", "starting_structure": "a calculated one from the Materials Project"}, "ground_state": {"method": "r²SCAN", "program": "dft", "energy_above_hull_meV_per_atom": 0, "magnetic_order": "none"}, "notes_on_the_results": {"notes": ["The zone's boundary is listed only where a wave doubles the cell. The softest mode there has 51% of its kinetic energy on Cs, 25% on O, 13% on S and 12% on F.", "The remaining notes are on the crystal's structure and ground state.", "The crystal's relaxation moved far from the starting structure."]}, "run_times": {"this_property": ["r²SCAN single point (24 atoms, 32 k-points): 24 s on 4 vCPUs (AMD EPYC).", "r²SCAN single point, 162 runs: from 8 s (24 atoms, 32 k-points) to 23 s (48 atoms, 16 k-points) on 16 vCPUs (AMD EPYC), summing to 43 min.", "r²SCAN DFPT permittivity and Born charges with their ground state (24 atoms, 3×3×3 k-mesh, further k-points of its own for the field's response): 21 s on 16 vCPUs (AMD EPYC).", "phonopy, phonon spectrum and thermal properties from given force constants (24 atoms): 7 s on 4 vCPUs (AMD EPYC).", "phonopy, phonon density of states from given force constants (24 atoms): 3 s on 4 vCPUs (AMD EPYC).", "phonopy, phonon dispersion from given force constants (24 atoms): 2 s on 4 vCPUs (AMD EPYC).", "Together these used 12 vCPU-hours."]}}